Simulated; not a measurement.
{"formula": "La2NiGe", "space_group": "P2_1/m", "property": "Bader charges", "method": {"name": "r²SCAN, with Bader's analysis of the density", "program": "our DFT code", "known_error": "In our tests on over 100 crystals, our DFT code's and VASP's mean charges of an element differed by 0.01 e in the median, and by about 0.3 e at most, in perchlorates, where our DFT code's match a calculation with all the electrons."}, "notes": ["Sites are numbered by element in the order of the structure's list, and are given only where an element's atoms differ by 0.05 e or more.", "A Bader charge is not an oxidation state: in a salt it's usually smaller, and in an alloy it also counts how the atoms share the space.", "Our own script averages the atoms' charges, and gives any maximum of the density on a bond between two like atoms of a non-metal or metalloid to those atoms.", "Electrons between the atoms, as in an electride, count as an atom's unless the density has a maximum there."], "caution": "The crystal's structure or ground state is in some doubt; see the notes after the results.", "values": {"mean_charges_e": {"La": 1.23, "Ni": -1.08, "Ge": -1.38}, "charges_of_unlike_sites_e": {"La1": 1.31, "La2": 1.16}, "mean_basin_volumes_Å3": {"La": 25.8, "Ni": 22.5, "Ge": 28.4}}, "structure": {"cell": {"a": 6.105, "b": 4.349, "c": 8.197, "beta": 109.51}, "sites": [["La", "2e", 0.2287, 0.25, 0.4105], ["La", "2e", 0.2369, 0.25, 0.9555], ["Ni", "2e", 0.5481, 0.25, 0.7673], ["Ge", "2e", 0.6722, 0.25, 0.2952]], "relaxed_in": "r²SCAN", "starting_structure": "a calculated one from the Alexandria database"}, "ground_state": {"method": "r²SCAN", "program": "our DFT code", "energy_above_hull_meV_per_atom": 73, "magnetic_order": "none"}, "notes_on_the_results": {"notes": ["The remaining notes are on the crystal's structure and ground state.", "Another structure of this formula, one built by analogy with a form of La₂NiBi, in space group Pnma, lies 72 meV per atom below the crystal."]}, "run_times": {"this_property": ["Our DFT code, r²SCAN single point with Bader charges (8 atoms, 420 k-points): 21 s on 16 vCPUs (Intel Xeon)."]}}